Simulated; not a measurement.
{"formula": "Ta2B", "space_group": "I4/mcm", "property": "phonon-limited electrical resistivity", "method": {"name": "An attempt at harmonic phonons and their coupling to the electrons by linear response in r²SCAN, without spin–orbit coupling", "program": "dft", "known_error": "In our tests, several metals that have been made had an imaginary phonon in PBEsol, and of the 48 that didn't, three had one in r²SCAN."}, "structure": {"cell": {"a": 5.787, "c": 4.865}, "sites": [["Ta", "8h", 0.1667, 0.6667, 0], ["B", "4a", 0, 0, 0.25]], "relaxed_in": "r²SCAN", "starting_structure": "a measured one from the Crystallography Open Database"}, "values": {"resistivity_300K_microohm_cm": null}, "ground_state": {"method": "r²SCAN", "program": "dft", "energy_above_hull_meV_per_atom": 33, "magnetic_order": "none"}, "notes_on_the_results": {"notes": ["No value is given. In r²SCAN it has an imaginary harmonic phonon, of 18.1i meV at Γ. The crystal may distort, or be held by its atoms' own motion, or the functional may be wrong. In that phonon, B has 95% of the atoms' mean square displacement. That displacement is 95% along c. Of the mean square motion between B and its nearest neighbours (Ta and B), 56% is along the bonds and the rest across them. The run stops at the first phonon past about 2.5i meV, so any that it hadn't reached may be more strongly imaginary. Spin–orbit coupling is left out, which may matter with Ta."]}, "run_times": {"this_property": ["r²SCAN single point, 2 runs (6 atoms): 5 s (5×5×5 k-mesh) and 7 s (1,008 k-points) on 4 vCPUs (AMD EPYC).", "r²SCAN relaxation (6 atoms, 8×8×8 k-mesh, 4 steps): 7 s on 4 vCPUs (AMD EPYC).", "r²SCAN DFPT electron–phonon coupling with its ground state, Boltzmann resistivity and Eliashberg equations, stopped early after an imaginary phonon (6 atoms, 6×6×6 k-mesh, 3×3×3 q-mesh): 53 s on 16 vCPUs (AMD EPYC).", "Together these used 15 vCPU-minutes."]}}